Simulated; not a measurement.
{"material": "amorphous SiO₂/largely crystalline HfO₂ with an oxide layer of 75% V and 25% Tc", "family": "dipole layers between amorphous silica and largely crystalline hafnia", "design": {"dopant": "Tc", "codopant": "V", "share": 75}, "added_cations_1e14_per_cm2": {"Tc": 1.81, "V": 5.44}, "method": "Learned potentials made this structure. NEP89 quenched the two films, and PET-MAD relaxed them, and then, with every mass set to 25 u, melted the middle of the stack at 5000 K, held it at 3200 K for 4.5 ps, cooled it to 1400 K in 9 ps and then to 100 K, and relaxed it. r²SCAN at 500 eV (PAW, Γ point, dipole correction) then relaxed it for up to 12 steps, towards 0.12 eV/Å. Atoms tagged 0 stayed where the potentials put them, and those tagged 2 moved as one body. The undoped stacks' and crystalline oxides' values were calculated beforehand in the DFT code, with the same PAW files. A threshold shift is the vacuum step of a blank, which is the same stack with a layer of HfO₂, less this stack's. In trials with Tc alone, no chain of bonds joined the silica to the hafnia in 8 of 11 cells. The shift of such a cell is that of two separate faces with the oxide between them, and not of a bonded gate stack.", "check_against_measurements": "This method missed its check: for six elements, differences between mean shifts were 0.32 V off, where 0.25 was allowed and predicting no change gives 0.44. That supports a large change's direction, and not its size. The other quantities are unchecked. No measured shift was compared for Tc. No measured shift was compared for V.", "limits": "There is no silicon channel, gate metal or fixed charge, and the layer was put at the interface by hand. The potentials have no explicit long-range electrostatics. PET-MAD's energies favour large dipoles more than r²SCAN's do, so it probably exaggerates differences between layers. The slab's free faces can set its gap. The melt's height is fixed by an assumed volume for each oxide, which the added thickness mostly repeats.", "note": "This is one small glass. Its step scatters from glass to glass by 0.6 to 1.2 V, depending on the layer, so only the mean of many is a prediction. A state's shares are as the DFT code divides it among the atoms, and another division would give other shares.", "zero_of_the_shifts": "The blank only adds HfO₂ to HfO₂, which should shift nothing, yet its vacuum step lies 0.26 ± 0.05 V from that of the stack with no layer, for an unknown cause. So the zero of these shifts is unsure by about that much, and those from the blank were mostly more negative than the measured ones. This layer's mean shift is negative from the blank and positive from the stack with no layer, so the calculation doesn't show which way it moves a threshold.", "r2SCAN": {"vacuum_step_hafnia_less_silica_eV": -0.883, "slab_gap_eV": 1.469, "highest_filled_state_shares": {"Si": 0.0, "O": 0.95, "Hf": 0.05, "V": 0.0, "Tc": 0.0}, "lowest_empty_state_shares": {"Si": 0.01, "O": 0.29, "Hf": 0.01, "V": 0.69, "Tc": 0.0}, "threshold_shift_V": -1.421, "largest_force_left_eV_per_angstrom": 0.078, "dopants": {"Tc": {"effective_coordination_number": 3.95, "oxygen_bond_angstrom": 1.712, "share_of_its_oxygens_on_Si": 0.0, "share_of_its_oxygens_on_Hf": 0.62}, "V": {"effective_coordination_number": 3.87, "oxygen_bond_angstrom": 1.721, "share_of_its_oxygens_on_Si": 0.46, "share_of_its_oxygens_on_Hf": 0.46}}, "Si_O_Si_bridges": 38, "oxygens_on_one_Si": 20, "O_O_bonds": 0}, "structure_from_the_learned_potentials": {"cell_angstrom": [10.5, 10.5, 31.0], "elements": "Si O Si Si Si O O Si O O Si O O O O O Si O Si O O O O Si O Si Si O O O O Si O O O Si Si Si O O O Si Si Si Si O Si O O O O O O Si O O Si O O O O O O O O O Si O O Si O O Hf Hf O O O O Hf O Hf O O O O O O O Hf O O O O Hf Hf O O O Hf Hf O O Hf Hf O O O Hf O O O O O O O Hf Hf O Hf O O O O O O O O Hf O Hf O Hf Hf O O Hf O Hf O Hf O Hf Hf O O O O O V V V O O O V Tc V O O Tc O O O O O O O O V O O O O O", "tags": "000101000001100001110101011000110100001110110110101011000011010011101011212221211122111211212222122122212211221122212211112211121211211221221111111111111111111111111111111111", "positions_angstrom": [[4.517, 4.554, 6.393], [3.075, 4.313, 7.086], [4.161, 9.939, 6.41], [4.929, 6.086, 11.198], [8.043, 7.101, 6.476], [0.257, 8.692, 17.903], [4.951, 3.144, 5.736], [3.866, 0.668, 8.891], [1.1, 3.578, 8.753], [8.564, 9.489, 8.841], [5.426, 1.963, 6.753], [8.466, 0.658, 11.089], [4.848, 10.138, 12.852], [9.339, 2.092, 8.481], [1.422, 2.11, 6.646], [8.844, 5.83, 5.879], [1.598, 0.598, 7.226], [7.262, 5.857, 19.307], [4.486, 0.834, 11.875], [8.3, 8.479, 11.208], [9.036, 8.365, 6.538], [2.366, 4.284, 17.277], [6.899, 2.22, 7.319], [0.552, 1.812, 18.124], [2.257, 0.732, 8.705], [2.117, 6.004, 11.544], [9.004, 9.718, 10.42], [7.51, 6.721, 7.973], [4.508, 1.939, 8.107], [8.569, 0.456, 6.584], [2.35, 9.036, 12.404], [0.935, 8.576, 11.681], [5.689, 4.797, 7.5], [0.105, 5.79, 17.688], [2.621, 10.382, 6.19], [6.006, 6.187, 8.272], [9.541, 4.578, 6.594], [8.461, 1.982, 7.1], [1.373, 7.258, 10.797], [5.824, 6.123, 9.867], [0.135, 9.626, 10.697], [9.264, 9.726, 7.374], [2.4, 0.355, 16.145], [6.21, 4.264, 13.53], [1.624, 3.633, 7.2], [6.491, 5.206, 14.814], [6.468, 5.388, 16.446], [5.227, 0.574, 5.938], [3.461, 5.484, 10.796], [0.638, 4.596, 6.335], [1.054, 4.83, 11.714], [5.017, 7.252, 7.551], [4.153, 0.35, 10.407], [3.473, 7.93, 12.946], [9.304, 4.631, 8.228], [4.519, 5.859, 5.402], [5.155, 7.275, 5.925], [0.322, 10.137, 7.419], [8.922, 6.032, 12.273], [2.342, 3.733, 14.15], [6.736, 7.377, 5.541], [5.655, 10.172, 21.33], [4.384, 8.617, 5.503], [4.37, 9.854, 8.049], [5.689, 5.165, 12.292], [9.544, 3.496, 10.658], [8.788, 7.648, 12.545], [8.979, 3.137, 6.078], [4.655, 7.582, 11.819], [10.008, 3.449, 9.113], [7.284, 0.508, 13.52], [9.474, 9.738, 15.587], [3.713, 2.908, 24.078], [5.754, 5.4, 20.651], [8.956, 1.497, 23.593], [3.715, 1.536, 25.552], [1.966, 4.026, 23.776], [8.76, 7.986, 19.801], [0.214, 2.912, 24.073], [8.352, 0.187, 20.541], [7.019, 7.852, 18.463], [5.505, 3.476, 19.884], [5.462, 1.498, 23.592], [3.711, 6.796, 25.523], [1.208, 1.224, 16.746], [9.748, 5.28, 20.29], [5.048, 9.103, 18.395], [1.968, 9.283, 23.764], [8.755, 6.585, 21.331], [10.175, 3.097, 17.746], [7.214, 4.356, 25.597], [5.869, 6.873, 16.904], [3.71, 4.354, 25.598], [0.217, 8.166, 24.044], [5.462, 5.504, 25.162], [8.962, 4.023, 23.782], [10.079, 0.583, 18.629], [3.72, 9.592, 25.582], [8.967, 0.242, 25.17], [2.264, 6.983, 21.334], [5.462, 4.024, 23.786], [0.216, 4.356, 25.591], [7.216, 8.163, 24.048], [8.971, 4.444, 18.649], [0.213, 6.796, 25.516], [5.459, 6.751, 23.57], [7.016, 2.314, 17.482], [9.042, 1.759, 21.457], [5.471, 9.281, 23.767], [1.966, 6.756, 23.566], [7.7, 8.002, 13.681], [5.947, 1.067, 19.351], [7.211, 1.538, 25.554], [0.218, 9.594, 25.582], [0.216, 1.537, 25.543], [1.836, 1.655, 21.272], [3.718, 8.164, 24.046], [7.211, 6.796, 25.525], [5.452, 1.746, 21.332], [1.793, 8.332, 19.992], [8.536, 2.759, 19.76], [8.424, 7.458, 16.901], [8.958, 6.752, 23.567], [7.22, 9.593, 25.588], [7.184, 5.403, 21.909], [3.688, 2.492, 21.891], [0.294, 2.772, 21.923], [1.965, 5.504, 25.155], [0.097, 7.746, 21.789], [7.211, 2.91, 24.079], [3.766, 8.284, 21.965], [8.058, 0.888, 18.673], [8.963, 5.504, 25.157], [1.561, 2.124, 19.362], [7.198, 8.153, 22.01], [5.469, 0.242, 25.171], [1.97, 1.5, 23.591], [4.068, 8.547, 16.429], [8.966, 9.281, 23.765], [1.969, 0.242, 25.168], [5.072, 3.224, 14.04], [10.484, 9.144, 20.039], [6.147, 9.21, 14.039], [3.869, 5.782, 21.212], [1.944, 5.588, 19.641], [5.654, 9.602, 15.829], [4.268, 1.918, 17.793], [7.608, 9.661, 17.976], [9.882, 4.524, 12.101], [7.47, 1.574, 12.287], [4.444, 0.209, 18.764], [10.321, 8.166, 12.801], [3.34, 1.842, 12.392], [5.914, 1.646, 11.596], [5.545, 8.551, 21.596], [9.867, 8.335, 16.438], [3.428, 2.61, 14.006], [3.259, 10.267, 17.43], [7.882, 4.898, 16.999], [1.812, 5.715, 17.929], [0.28, 7.351, 15.432], [5.643, 7.561, 20.175], [9.944, 3.675, 13.418], [2.399, 9.388, 15.475], [5.338, 4.346, 17.153], [0.437, 0.224, 21.258], [3.517, 0.416, 20.126], [4.356, 8.017, 14.328], [5.577, 2.92, 18.12], [7.423, 3.273, 12.936], [3.268, 1.339, 15.19], [2.589, 6.554, 13.009], [7.172, 2.471, 21.991], [2.79, 7.021, 17.255]]}, "structure_after_r2SCAN": {"cell_angstrom": [10.5, 10.5, 31.0], "elements": "Si O Si Si Si O O Si O O Si O O O O O Si O Si O O O O Si O Si Si O O O O Si O O O Si Si Si O O O Si Si Si Si O Si O O O O O O Si O O Si O O O O O O O O O Si O O Si O O Hf Hf O O O O Hf O Hf O O O O O O O Hf O O O O Hf Hf O O O Hf Hf O O Hf Hf O O O Hf O O O O O O O Hf Hf O Hf O O O O O O O O Hf O Hf O Hf Hf O O Hf O Hf O Hf O Hf Hf O O O O O V V V O O O V Tc V O O Tc O O O O O O O O V O O O O O", "tags": "000101000001100001110101011000110100001110110110101011000011010011101011212221211122111211212222122122212211221122212211112211121211211221221111111111111111111111111111111111", "positions_angstrom": [[4.517, 4.554, 6.393], [3.075, 4.313, 7.086], [4.161, 9.939, 6.41], [4.983, 6.049, 11.202], [8.043, 7.101, 6.476], [0.623, 8.551, 17.81], [4.951, 3.144, 5.736], [3.866, 0.668, 8.891], [1.1, 3.578, 8.753], [8.564, 9.489, 8.841], [5.426, 1.963, 6.753], [8.595, 0.619, 11.055], [4.973, 10.128, 12.795], [9.339, 2.092, 8.481], [1.422, 2.11, 6.646], [8.844, 5.83, 5.879], [1.598, 0.598, 7.226], [7.588, 5.74, 19.187], [4.609, 0.833, 11.835], [8.399, 8.423, 11.197], [9.036, 8.365, 6.538], [2.704, 4.076, 17.212], [6.899, 2.22, 7.319], [0.872, 1.702, 18.034], [2.257, 0.732, 8.705], [2.197, 5.954, 11.624], [9.091, 9.661, 10.399], [7.51, 6.721, 7.973], [4.508, 1.939, 8.107], [8.569, 0.456, 6.584], [2.453, 9.016, 12.383], [1.039, 8.544, 11.667], [5.689, 4.797, 7.5], [0.463, 5.627, 17.547], [2.621, 10.382, 6.19], [6.006, 6.187, 8.272], [9.541, 4.578, 6.594], [8.461, 1.982, 7.1], [1.457, 7.187, 10.841], [5.845, 6.089, 9.855], [0.224, 9.546, 10.641], [9.264, 9.726, 7.374], [2.697, 0.256, 16.086], [6.384, 4.255, 13.475], [1.624, 3.633, 7.2], [6.764, 5.176, 14.735], [6.782, 5.32, 16.371], [5.227, 0.574, 5.938], [3.522, 5.399, 10.868], [0.638, 4.596, 6.335], [1.137, 4.778, 11.832], [5.017, 7.252, 7.551], [4.173, 0.349, 10.397], [3.586, 7.924, 12.943], [9.304, 4.631, 8.228], [4.519, 5.859, 5.402], [5.155, 7.275, 5.925], [0.322, 10.137, 7.419], [9.052, 6.0, 12.312], [2.524, 3.665, 14.23], [6.736, 7.377, 5.541], [5.992, 10.045, 21.239], [4.384, 8.617, 5.503], [4.37, 9.854, 8.049], [5.801, 5.168, 12.282], [9.598, 3.498, 10.672], [8.914, 7.62, 12.543], [8.979, 3.137, 6.078], [4.709, 7.56, 11.768], [10.008, 3.449, 9.113], [7.398, 0.543, 13.456], [9.809, 9.636, 15.545], [4.072, 2.786, 23.975], [6.122, 5.289, 20.558], [9.315, 1.375, 23.49], [4.074, 1.414, 25.449], [2.324, 3.904, 23.673], [9.106, 7.881, 19.701], [0.573, 2.79, 23.97], [8.7, 0.086, 20.44], [7.359, 7.769, 18.397], [5.862, 3.361, 19.776], [5.82, 1.376, 23.489], [4.069, 6.674, 25.42], [1.503, 1.138, 16.639], [10.089, 5.184, 20.161], [5.348, 8.991, 18.314], [2.327, 9.161, 23.661], [9.12, 6.48, 21.238], [10.473, 2.97, 17.646], [7.572, 4.235, 25.494], [6.208, 6.809, 16.832], [4.069, 4.232, 25.495], [0.575, 8.044, 23.941], [5.82, 5.382, 25.059], [9.32, 3.901, 23.678], [10.422, 0.454, 18.534], [4.078, 9.47, 25.479], [9.325, 0.12, 25.067], [2.629, 6.859, 21.232], [5.82, 3.902, 23.683], [0.574, 4.234, 25.488], [7.575, 8.041, 23.945], [9.29, 4.338, 18.54], [0.571, 6.674, 25.413], [5.818, 6.629, 23.467], [7.37, 2.258, 17.427], [9.392, 1.656, 21.364], [5.829, 9.159, 23.664], [2.324, 6.634, 23.463], [7.845, 7.989, 13.684], [6.294, 0.928, 19.271], [7.569, 1.416, 25.451], [0.576, 9.472, 25.479], [0.574, 1.415, 25.44], [2.188, 1.559, 21.172], [4.076, 8.042, 23.943], [7.569, 6.674, 25.422], [5.798, 1.62, 21.253], [2.163, 8.212, 19.888], [8.886, 2.656, 19.672], [8.79, 7.339, 16.856], [9.316, 6.63, 23.464], [7.579, 9.471, 25.484], [7.556, 5.293, 21.804], [4.046, 2.39, 21.796], [0.645, 2.668, 21.818], [2.324, 5.382, 25.052], [0.447, 7.637, 21.683], [7.569, 2.788, 23.976], [4.116, 8.159, 21.863], [8.402, 0.783, 18.584], [9.322, 5.382, 25.054], [1.891, 2.016, 19.257], [7.57, 8.053, 21.908], [5.827, 0.12, 25.068], [2.328, 1.378, 23.488], [4.339, 8.456, 16.411], [9.324, 9.159, 23.662], [2.328, 0.12, 25.065], [5.273, 3.21, 14.025], [10.854, 9.021, 19.959], [6.296, 9.206, 13.976], [4.22, 5.664, 21.082], [2.286, 5.471, 19.528], [5.877, 9.571, 15.771], [4.633, 1.782, 17.694], [7.923, 9.569, 17.87], [9.959, 4.463, 12.157], [7.602, 1.574, 12.202], [4.783, 0.118, 18.688], [10.426, 8.174, 12.798], [3.514, 1.886, 12.382], [6.052, 1.607, 11.5], [5.901, 8.429, 21.525], [10.217, 8.213, 16.352], [3.637, 2.576, 14.022], [3.539, 10.179, 17.387], [8.203, 4.81, 16.878], [2.161, 5.532, 17.816], [0.594, 7.234, 15.311], [5.995, 7.453, 20.093], [10.013, 3.588, 13.458], [2.667, 9.286, 15.43], [5.652, 4.274, 17.07], [0.808, 0.114, 21.149], [3.866, 0.334, 20.058], [4.56, 7.979, 14.269], [5.91, 2.838, 18.024], [7.571, 3.285, 12.807], [3.576, 1.23, 15.123], [2.701, 6.549, 13.057], [7.516, 2.359, 21.887], [3.135, 6.834, 17.123]]}, "run_times": ["melt and quench of 2 cells with the learned potential PET-MAD, 64 runs (174 atoms): 2,580 to 5,944 s each on 4 vCPUs (AMD EPYC, Intel Xeon).", "r²SCAN relaxation, 127 runs (174 atoms): 127 to 1,290 s each on 16 vCPUs (AMD EPYC, Intel Xeon).", "HSE06 single point, 4 runs (174 atoms): 1,443 to 2,003 s each on 16 vCPUs (Intel Xeon)."]}